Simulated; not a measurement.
{"formula": "LaGaO3", "space_group": "Pnma", "property": "point defect", "of": {"defect": "Ga vacancy"}, "method": {"name": "HSE06 supercell at one k-point, with the atoms held where r²SCAN left them after a search in PBEsol, and corrected for its size", "program": "VASP 6.6.1, with our DFT code for the band gap and the permittivities, and pydefect 0.10.1 for the correction", "known_error": "This sort of defect wasn't checked systematically, but donors' levels deeper than 0.1 eV were 0.3 eV from measured ones on average, and anion vacancies' 0.5 eV; it binds localised holes less deeply than our study in r²SCAN, by up to 2 eV in the widest gaps."}, "notes": ["Charges from +3 to −3 were calculated, in a supercell of 80 atoms whose images lie 11.0 Å apart. There, at one mean-value k-point, away from Γ, VASP relaxed 58 defect structures with PBEsol, and then, with r²SCAN, the best at each charge that the defect held. A relaxation stops, often at its first step in the second functional, once it is predicted to gain under 4 meV more in the first or 8 meV in the second, and that gain is counted. One that runs out of steps may have up to 50 meV left. The size correction (after Kumagai and Oba) uses a static permittivity of 25 to 31 by axis.", "At a charge of −1 or above, the vacancy's holes can bond the anions around it in many ways. So further starting structures brought those anions together, or moved one towards the empty site. The most promising new structures, if any, were also relaxed in r²SCAN, and count where it finds them clearly lower. A still lower one isn't ruled out.", "Each charge's spin was chosen at a k-point that splits degenerate levels, and in PBEsol unless another came close there, so a higher one may be the true one. Only the nearest neighbours are listed, so longer bonds may be left out.", "The remaining notes are on the crystal's structure and ground state.", "The gap in r²SCAN is typically 20 to 30% too narrow, by our tests."], "caution": "Some of these results are doubtful; see the notes after them.", "values": {"host_band_gap_eV": 5.42, "stable_charges": [3, 2, 1, -3], "further_charges_may_be_stable": true, "transition_levels": [{"charges": "+3/+2", "above_valence_band_eV": 0.46, "below_conduction_band_eV": 4.96}, {"charges": "+2/+1", "above_valence_band_eV": 0.63, "below_conduction_band_eV": 4.79}, {"charges": "+1/-3", "above_valence_band_eV": 1.3, "below_conduction_band_eV": 4.11}]}, "structure": {"cell": {"a": 5.501, "b": 7.782, "c": 5.523}, "sites": [["La", "4c", 0.0203, 0.25, 0.4947], ["Ga", "4a", 0, 0, 0], ["O", "4c", -0.0086, 0.25, 0.9307], ["O", "8d", 0.2262, 0.5371, 0.7267]], "relaxed_in": "r²SCAN", "starting_structure": "a measured one from the Crystallography Open Database"}, "ground_state": {"method": "r²SCAN", "program": "our DFT code", "energy_above_hull_meV_per_atom": 0, "magnetic_order": "none"}, "notes_on_the_results": {"notes": ["VASP then ran HSE06 on eight of the defect's structures and on the perfect cell, with the atoms held. Those are the states that were stable in r²SCAN or might become so, and the hybrid hasn't tested any other charge. The valence-band top is the perfect cell's highest level, moved by r²SCAN's step from its k-point to the true top, and the gap of 5.4 eV is HSE06's by our DFT code.", "As the Fermi level rises through the gap, the defect's charge goes from +3 to +2, then +1, then −3. (+3/+2) lies 0.46 eV above the valence-band top and 4.96 eV below the conduction-band bottom. (+2/+1) lies 0.63 eV above the valence-band top and 4.79 eV below the conduction-band bottom. (+1/−3) lies 1.30 eV above the valence-band top and 4.11 eV below the conduction-band bottom. It takes more than one electron at once (negative U), and there the charge 0 lies 0.65 eV higher, −1 lies 0.04 eV higher and −2 lies 0.25 eV higher.", "Counting from the valence-band top, the study from r²SCAN's energies, in the same gap, has (+1/−2) unsettled at 1.25 eV; (−2/−3) at 1.34 eV. That study's energy at a charge of −2 isn't plain r²SCAN's, whose self-interaction tends to spread a carrier. The trapped hole's energy is taken from its orbital, as calculated in the same structure without that carrier.", "At a charge of −3, its 6 nearest O (at first 1.98 Å away) move about 0.15 Å outwards. At a charge of +1, one O atom nearby moves 1.5 Å towards the site, and then has 2 O at 1.44 to 1.49 Å. At a charge of +2, with one unpaired electron and 51% of the atoms' spin on one O, one O atom nearby moves 1.5 Å towards the site, and then has 2 O at 1.44 to 1.49 Å. At a charge of +3, with two unpaired electrons and 67% of the atoms' spin on three O, one O atom nearby moves 1.5 Å towards the site, and then has 2 O at 1.41 to 1.46 Å.", "At a charge of +2, HSE06 leaves a force of 1.2 eV/Å, net of any in the perfect cell, on an atom, so that state might gain up to some tenths of an eV by relaxing. With self-interaction taken out, the study in r²SCAN traps a hole 1.34 eV from the valence-band top, at a charge of −2. Methods can differ by half an eV or more on such a carrier, even on one structure.", "The charge +2 is stable by only 0.08 eV, which is within this method's error, so it may not be stable at all. HSE06 often makes so wide a gap too narrow, by a few tenths of an eV or, in the widest, by over 2 eV, so levels may lie further from one edge or both than is given, and one just inside the true gap may be missed."]}, "run_times": {"this_property": ["Our DFT code, r²SCAN single point (20 atoms, 36 k-points): 8 s on 4 vCPUs (AMD EPYC).", "Our DFT code, HSE06 single point with band energies (20 atoms, 24 k-points, bands at 4 k-points): 86 s on 16 vCPUs (AMD EPYC).", "Our DFT code, r²SCAN single point with band energies (20 atoms, 72 k-points, bands at 4 k-points): 15 s on 4 vCPUs (AMD EPYC).", "Our DFT code, r²SCAN DFPT Γ-point phonons, permittivity and Born charges with their ground state (20 atoms, 36 k-points, further k-points of its own for the field's response): 46 s on 16 vCPUs (AMD EPYC).", "pydefect, finite-size charge corrections, 76 runs: 2 to 4 s each on 4 vCPUs, summing to 3.1 min.", "Its runs, timed or not, include those on the perfect crystal, and the semilocal search for the defect's structures."]}}